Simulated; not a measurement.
{"formula": "CsPb3Cu4Cl12", "space_group": "R32", "property": "magnetic ordering temperature, exchange couplings and magnons", "method": {"name": "r²SCAN linear response, with a classical Monte Carlo", "program": "The DFT code and UppASD 6.0.2"}, "notes": ["These values belong to the calculated collinear order, which may well not be the real one, and another order would have others.", "The spins are turned slightly, with all the electrons free to relax, and the energy is mapped on E = −Σ J e·e over pairs of unit vectors, so a positive J favours parallel spins.", "The response leaves out the U with which the crystal was relaxed.", "The Curie–Weiss temperature is much rougher than an ordering temperature, and can have the wrong sign where couplings compete.", "A coupling's neighbours are the number of such pairs that an atom of its first site has, on average.", "An element's sites are numbered as they come in the structure.", "The values leave out spin–orbit coupling.", "The remaining notes are on the crystal's structure and ground state.", "r²SCAN+U+rVV10 can choose the wrong magnetic order, or give one to a crystal that really has none."], "caution": "Some of these results are doubtful; see the notes after them.", "values": {"curie_temperature_K": 26, "mean_field_temperature_K": 35, "curie_weiss_temperature_K": 35, "model_keeps_the_order": true, "magnon_bandwidth_meV": 105, "spin_wave_stiffness_meV_Å2": 553, "exchange_stiffness_pJ_per_m": 0.36, "mean_spins_with_what_they_induce_μB": {"Cu2": 0.33}, "chief_couplings": [{"pair": "Cu2–Cu2", "distance_Å": 4.12, "neighbours": 2, "J_meV": 0.55}, {"pair": "Cu2–Cu2", "distance_Å": 6.85, "neighbours": 2, "J_meV": 0.14}, {"pair": "Cu2–Cu2", "distance_Å": 7.54, "neighbours": 4, "J_meV": 0.16}, {"pair": "Cu2–Cu2", "distance_Å": 9.09, "neighbours": 4, "J_meV": 1.84}, {"pair": "Cu2–Cu2", "distance_Å": 9.09, "neighbours": 2, "J_meV": -0.01}, {"pair": "Cu2–Cu2", "distance_Å": 10.74, "neighbours": 2, "J_meV": -0.05}, {"pair": "Cu2–Cu2", "distance_Å": 10.74, "neighbours": 4, "J_meV": 0.0}]}, "structure": {"cell": {"a": 14.661, "c": 9.914}, "sites": [["Cs", "3a", 0, 0, 0], ["Pb", "9d", 0.5568, 0, 0], ["Cu", "3b", 0, 0, 0.5], ["Cu", "9e", 0.4303, 0, 0.5], ["Cl", "9e", 0.5844, 0, 0.5], ["Cl", "9e", 0.8492, 0, 0.5], ["Cl", "18f", 0.039, 0.2134, 0.1856]], "relaxed_in": "r²SCAN+U+rVV10 (U = 3 eV on Cu)", "starting_structure": "a calculated one from the Alexandria database"}, "ground_state": {"method": "r²SCAN+U+rVV10", "program": "dft", "energy_above_hull_meV_per_atom": 120, "magnetic_order": "ferromagnetic", "kind_of_order_is_decided_in_this_method": false}, "notes_on_the_results": {"notes": ["No d or f shell in it has a moment of over 0.25 μB, so the model takes the atoms with the largest moments for its spins. Such moments needn't act as rigid spins, so its temperatures may be far off.", "An oxide or a halide without a gap is often a false metal, whose couplings can be far from the real crystal's.", "In this calculation it is a metal.", "All of one atom's couplings add up to: Cu2 +9.14 meV. The model fades them out between 12 and 24 Å, and each sum is of the faded ones, though the chief couplings are given whole.", "In the model this order is stable against every small turn, so no spiral, canting or other order lies lower.", "Moments this small change their size as they turn, which the model leaves out, so the temperatures may be wrong by a factor of two or more.", "The magnons are from linear spin-wave theory without anisotropy. Their stiffness is the geometric mean of three principal values that run from 270 to 790 meV Å². The higher magnons would be broadened by the electrons' spin flips. The model holds these small moments at a fixed size, so its magnons may be far off.", "The response is on a k-mesh of 175 points, with a smearing of 0.1 eV.", "A metal's distant couplings converge slowly. In our test on 142 metals of up to 16 atoms, by the force theorem, a k-mesh 1.5 times as fine, with the couplings faded out by 36 Å, changed the mean-field temperature by a median 1%. It changed those stiffnesses and magnon speeds that we would give as values by a median 3%, and one in ten by over 14%, and it reversed the order's stability against small turns in 9 of the metals.", "The remaining notes are on the crystal's structure and ground state.", "The magnetic order is undecided, since the lowest states are too close to rank with confidence.", "The ground state's Fermi level lies about 0.2 eV below a gap of about 2.9 eV, with 1 hole between them for every 20 atoms. A functional without exact exchange, or a high symmetry, can spread out a carrier that the real crystal traps.", "The crystal comes out as a metal with its U, which suits insulators: a U favours moments, and an order of charges or orbitals that would open a gap can be missed."]}, "run_times": {"this_property": ["r²SCAN single point (20 atoms, 3×3×3 k-mesh, spin-polarised, light settings): 33 s on 4 vCPUs (Intel Xeon).", "r²SCAN single point with exchange couplings (20 atoms, 175 k-points, spin-polarised): 9.2 min on 16 vCPUs (Intel Xeon).", "UppASD, classical Heisenberg Monte Carlo temperature scan with the model's ground state and spin waves (3 spins and 426 couplings per cell, supercells of some thousands of spins): 2.0 min on 2 vCPUs (AMD EPYC).", "Together these used 2.6 vCPU-hours."]}}